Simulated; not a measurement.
{"formula": "HfMn6Sn6", "space_group": "P6/mmm", "property": "Bader charges", "method": {"name": "r²SCAN, with Bader's analysis of the density", "program": "our DFT code", "known_error": "In our tests on over 100 crystals, our DFT code's and VASP's mean charges of an element differed by 0.01 e in the median, and by about 0.3 e at most, in perchlorates, where our DFT code's match a calculation with all the electrons."}, "notes": ["Sites are numbered by element in the order of the structure's list, and are given only where an element's atoms differ by 0.05 e or more.", "A Bader charge is not an oxidation state: in a salt it's usually smaller, and in an alloy it also counts how the atoms share the space.", "Our own script averages the atoms' charges, and gives any maximum of the density on a bond between two like atoms of a non-metal or metalloid to those atoms.", "Electrons between the atoms, as in an electride, count as an atom's unless the density has a maximum there.", "The values leave out spin–orbit coupling.", "The remaining notes are on the crystal's structure and ground state.", "r²SCAN can give a metal moments that are too large, or that the real one lacks, and can choose the wrong order.", "r²SCAN's large moments on Mn made several metals' volumes over 5% too large in our tests."], "structure": {"cell": {"a": 5.544, "c": 9.123}, "sites": [["Hf", "1a", 0, 0, 0], ["Mn", "6i", 0.5, 0, 0.2449], ["Sn", "2c", "1/3", "2/3", 0], ["Sn", "2d", "1/3", "2/3", 0.5], ["Sn", "2e", 0, 0, 0.3279]], "relaxed_in": "r²SCAN", "starting_structure": "a calculated one from the Materials Project"}, "values": {"mean_charges_e": {"Hf": 1.34, "Mn": 0.29, "Sn": -0.51}, "charges_of_unlike_sites_e": {"Sn1": -0.78, "Sn2": -0.23, "Sn3": -0.53}, "mean_basin_volumes_Å3": {"Hf": 17.4, "Mn": 13.6, "Sn": 23.9}}, "ground_state": {"method": "r²SCAN", "program": "our DFT code", "energy_above_hull_meV_per_atom": 13, "magnetic_order": "antiferromagnetic"}, "run_times": {"this_property": ["Our DFT code, r²SCAN single point with Bader charges (26 atoms, 243 k-points, spin-polarised): 82 s on 16 vCPUs (AMD EPYC)."]}}